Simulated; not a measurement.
{"step": "SiI2N(C(CH3)(NCH3))(CH3)* → SiIN(C(CH3)(NCH3))(CH3)* + I*", "face": "CoSi₂(111)", "about": "Part of a network of reactions for the thermal atomic layer deposition of CoSi2 on itself. The slab was cut from the crystal at rev-vdW-DF2's lattice (a = 5.349 Å), and is 10.7 Å thick, with its lowest 50% of atoms held and Si outermost. In rev-vdW-DF2 it had the lowest surface energy of 18 endings of 9 low-index faces that aren't polar, each in its smallest cell, at chemical potentials midway between those of the film's equilibria with its two neighbouring solids. In rev-vdW-DF2's tests of this slab with Cl, CO and an adatom, a finer k-mesh than the energies' moved an energy of adsorption by up to 0.02 eV (1.6%), a wider cell (where the site was the same) by 0.01 eV (1.2%), and more held layers by 0.09 eV (7.5%), where the percentages are of those energies' mean size.", "method": "Plane-wave PAW DFT in our DFT code. rev-vdW-DF2 made the structures and vibrations, from starts that learned potentials proposed, and r²SCAN+rVV10, optB88-vdW and RPBE are single points on those structures. optB88-vdW is close kin to rev-vdW-DF2, so their agreement shows little, and RPBE has no dispersion, so it binds large fragments too weakly. A star marks what is adsorbed. Each fragment is alone in its cell on a clean face, where a film that grows is crowded and rough. Energies are electronic, with no zero-point energy unless they say so. The slab is Co36Si72, with its lowest 54 atoms held, in a cell of 1.12 nm² by 27.5 Å, with a dipole correction. Its k-mesh is 2×2 shifted for structures and 3×3 shifted for energies, which are extrapolated from a Gaussian smearing of 0.2 eV. Each energy had a search for lower electronic states. rev-vdW-DF2's also tested for a magnet, and the other methods have spin only where it found one. Wavenumbers are with the slab held still, so by the reduced mass the stretch of a bond to one of its atoms is too low, by up to about half where that atom is much the lighter. Reactants and products are each at their lowest found, and apart, from runs that aren't among those timed here. Atoms count as bonded within 1.22 times the sum of their covalent radii plus 0.1 Å, and hollows of different stacking aren't told apart.", "search": "The learned potential PET-MAD began 18 scans and 40 guesses with the bonds half made, and refined the lowest, which it also tried at 24 other places. Another learned potential climbed from 32 copies of the lowest tops. DFT tried 4 of the lowest paths, and a lower one may exist. Moves between sites and conformers are taken to be faster than the step. One calculator jumped between all these structures, which is the likely cause of any warning on its trajectory's energy.", "known_errors": ["Against 15 barriers of small molecules on Ru, Rh, Ir and NiAl, derived from measurements (three are those of functionals that match molecular beams, one of them RPBE), the mean absolute error was 0.41 eV (46% of the mean size) in rev-vdW-DF2, 0.50 (55%) in r²SCAN+rVV10, 0.35 (39%) in optB88-vdW and 0.16 (18%) in RPBE. On average rev-vdW-DF2 put the 7 from the gas 0.56 eV (77%) too low, the 5 splittings on the surface 0.29 eV (31%) too low and the 3 recombinations 0.28 eV (22%) too high. In rev-vdW-DF2, 29 differences between them of over 0.2 eV (0.87 on average) were 58% off, and 86% had the right sign. So rev-vdW-DF2 missed our pass mark (0.2 eV and 25%, with differences under 50% off and 85% right in sign). RPBE met it. Trends between faces are barely tested. No measured case had a halogen, a precursor or a large ligand, or was on Mo or a silicide.", "A random 162 steps were searched again on PET-MAD alone, about three times as hard and from another seed. In rev-vdW-DF2 its top was over 0.1 eV lower (about 14% of a typical barrier) in 24, and that much higher in 11. Only 10 of the lower ones were converged saddles that lead to the products, and those were at most 0.5 eV lower.", "As a test of the program alone, VASP made r²SCAN+rVV10 single points on the same structures for 1099 steps of smaller fragments without spin. Its barriers differed from our DFT code's by a mean 0.004 eV (0.6% of their mean size), and by at most 0.03."], "outcome": "The top is a saddle that was converged on DFT's forces, with a negative curvature along its mode. DFT relaxations from its two sides gave the structures before and after it. Those could stop at 0.05 eV/Å, so either may be a shelf and no true minimum.", "top_above_the_reactants_eV": {"rev-vdW-DF2": 0.21, "r²SCAN+rVV10": 0.15, "optB88-vdW": 0.27, "RPBE": 0.2, "range": "0.12 eV, 58% of their mean size (0.12 eV without RPBE)"}, "reaction_energy_eV": {"rev-vdW-DF2": -0.37, "r²SCAN+rVV10": -0.54, "optB88-vdW": -0.3, "RPBE": -0.55, "range": "0.25 eV, 57% of their mean size (0.24 eV without RPBE)", "signs": "agree"}, "rates": {"about": "By transition-state theory, at kT/h over the highest in free energy of the top and the two sides, with no tunnelling, diffusion or count of equivalent paths. Where two fragments meet, a constant is per site, and is to be multiplied by both coverages. The adsorbate's atoms vibrate harmonically on a rigid slab, with imaginary modes and those under 50 cm⁻¹ raised to that, which understates the entropy of what is loosely bound.", "°C": [200, 300, 400], "forward": {"rev-vdW-DF2_zero_point_change_to_the_top_eV": -0.01, "rev-vdW-DF2_prefactor_over_the_top_at_300_°C_per_s": "3.0e+12", "log10_rate_constant_per_s": {"rev-vdW-DF2": [10.3, 10.7, 11.0], "r²SCAN+rVV10": [11.0, 11.3, 11.5], "optB88-vdW": [9.7, 10.2, 10.6], "RPBE": [10.4, 10.8, 11.0], "range": [1.3, 1.1, 0.9], "range_without_RPBE": [1.3, 1.1, 0.9]}}, "backward": {"rev-vdW-DF2_zero_point_change_to_the_top_eV": -0.01, "rev-vdW-DF2_prefactor_over_the_top_at_300_°C_per_s": "1.2e+12", "log10_rate_constant_per_s": {"rev-vdW-DF2": [6.0, 7.1, 7.8], "r²SCAN+rVV10": [4.9, 6.2, 7.0], "optB88-vdW": [6.2, 7.2, 7.9], "RPBE": [4.2, 5.6, 6.6], "range": [2.0, 1.6, 1.3], "range_without_RPBE": [1.3, 1.0, 0.9]}}}, "in_rev-vdW-DF2": {"apart": {"SiI2N(C(CH3)(NCH3))(CH3)*": "N to 1 Si; Si to 1 Co and 3 Si", "SiIN(C(CH3)(NCH3))(CH3)*": "N to 1 Si; Si to 1 Co and 2 Si", "I*": "I to 1 Co and 1 Si"}, "along_the_path": {"before": {"eV_against_the_top_on_the_structures_mesh": -0.22, "parting_Si16–I17_Å": 2.56, "bonded": "N to 1 Si; Si to 1 Co and 3 Si"}, "top": {"eV_against_the_top_on_the_structures_mesh": 0.0, "parting_Si16–I17_Å": 2.74, "bonded": "N to 1 Si; Si to 1 Co and 2 Si; I to 1 Si"}, "after": {"eV_against_the_top_on_the_structures_mesh": -0.46, "parting_Si16–I17_Å": 3.95, "bonded": "N to 1 Si; Si to 1 Co and 2 Si; I to 1 Co and 1 Si"}}, "at_the_top": {"bonds_to_the_slab_Å": {"N5–Si(s)": [1.92], "Si16–Co(s)": [2.18], "Si16–Si(s)": [2.65, 2.9], "I17–Si(s)": [3.1]}, "own_bonds_Å": {"C1–N5": 1.47, "N5–C6": 1.34, "C6–C7": 1.5, "C6–N11": 1.34, "N11–C12": 1.47, "N11–Si16": 1.85, "Si16–I17": 2.74, "Si16–I18": 2.55}, "bader_charge_e": -0.29, "bader_charges_e": {"C1": 0.31, "N5": -1.37, "C6": 1.03, "C7": 0.01, "N11": -1.42, "C12": 0.32, "Si16": 1.3, "I17": -0.33, "I18": -0.44}, "work_function_eV": {"clean": 5.15, "with_it": 3.97}, "d_band_centre_of_the_bonded_atoms_when_clean_eV": -1.26, "largest_move_of_a_slab_atom_Å": 0.26, "wavenumbers_cm-1": "33i 32 38 49 66 77 89 97 114 136 142 177 181 219 235 245 273 307 353 389 406 448 513 548 639 831 953 993 1029 1087 1095 1112 1141 1157 1341 1368 1385 1406 1411 1430 1432 1440 1444 1462 1502 2915 2932 2934 2996 3002 3013 3026 3057 3086", "structure_Å": "C1 0.00 0.00 2.65; H2 -1.03 -0.10 2.28; H3 -0.02 -0.08 3.75; H4 0.38 0.99 2.36; N5 0.79 -1.09 2.08; C6 1.86 -1.53 2.76; C7 2.63 -0.64 3.69; H8 2.14 0.33 3.82; H9 3.62 -0.46 3.24; H10 2.79 -1.12 4.67; N11 2.27 -2.79 2.54; C12 3.53 -3.25 3.12; H13 3.40 -3.55 4.17; H14 4.30 -2.47 3.05; H15 3.90 -4.11 2.55; Si16 1.02 -3.87 1.72; I17 2.01 -6.33 2.43; I18 -0.84 -3.84 3.47; Si(s) 0.63 -1.44 0.20; Co(s) 0.67 -3.68 -0.43; Si(s) 2.63 -4.78 -0.18"}}, "run_times": ["a search for a fragment's poses with the learned potential PET-MAD (126 atoms): 1,007 s on 16 vCPUs (AMD EPYC).", "a search for a step's saddles with the learned potential PET-MAD (126 atoms): 1,731 s on 16 vCPUs (AMD EPYC).", "rev-vdW-DF2 search for a saddle and its ends in our DFT code, with the learned potential PET-MAD choosing the steps, 2 runs (126 atoms): 611 to 1,108 s each on 16 vCPUs (AMD EPYC).", "rev-vdW-DF2 relaxation of a slab in our DFT code (108 atoms): 32 s on 16 vCPUs (AMD EPYC).", "rev-vdW-DF2 single point on a slab in our DFT code, with a search for lower electronic states, 3 runs (108 to 126 atoms): 19 to 354 s each on 16 vCPUs (AMD EPYC).", "r²SCAN+rVV10 single point on a slab in our DFT code, with a search for lower electronic states, 2 runs (108 to 126 atoms): 115 to 151 s each on 16 vCPUs (AMD EPYC).", "optB88-vdW single point on a slab in our DFT code, with a search for lower electronic states, 2 runs (108 to 126 atoms): 45 to 59 s each on 16 vCPUs (AMD EPYC).", "RPBE single point on a slab in our DFT code, with a search for lower electronic states, 2 runs (108 to 126 atoms): 34 to 91 s each on 16 vCPUs (AMD EPYC).", "searches for saddles and their ends with a learned potential, and not DFT (126 atoms): 23 s on one shared H100.", "rev-vdW-DF2 force constants of an adsorbate by finite differences in our DFT code, 3 runs (126 atoms): 544 to 926 s each on 16 vCPUs (AMD EPYC, Intel Xeon)."]}